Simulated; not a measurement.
{"formula": "C4H5IN4O2", "space_group": "P-1", "property": "refractive index and optical absorption", "method": {"name": "r²SCAN+rVV10 by independent particles, moved to HSE06's gap, without excitons, local fields, phonons or spin–orbit coupling", "program": "dft", "known_error": "In our tests on three crystals of molecules or rare-gas atoms the refractive index was 6 to 9% too high, partly because their relaxed cells are denser than the measured ones."}, "notes": ["Local fields, which are strong in a molecule or a molecular ion, would lower the index most along its bonds, and can halve the birefringence, though they hardly changed a carbonate's. If p, d or f levels of I form a band edge, spin–orbit coupling mixes them, which can brighten a weak or forbidden transition, though not one that parity forbids, and can shrink the spread between polarisations.", "The onsets rest on HSE06's gap, which is too narrow in such crystals, and leave out excitons, which lower a real edge and so take back much of that error, or reverse it. In our two tests, that gap lay 0.3 and 0.4 eV above the measured edge of absorption.", "Coordinates of k are in the reciprocal axes of the conventional cell.", "The remaining notes are on the crystal's structure and ground state.", "In a crystal of molecules, the gap in r²SCAN+rVV10 was typically 35 to 45% narrower than by G₀W₀ in our tests.", "With spin–orbit coupling a gap in r²SCAN+rVV10 is usually too narrow, so it needn't be nearer the real one than the gap without."], "caution": "Some of these results are doubtful; see the notes after them.", "values": {"refractive_index_at_long_wavelengths": 1.84, "electronic_permittivity": 3.38, "refractive_index_at_589_nm": 1.9, "refractive_index_at_589_nm_by_polarisation": {"at 30° from a": 1.58, "at 55° from c": 1.96, "at 8° from b": 2.12}, "birefringence_at_long_wavelengths": 0.47, "birefringence_at_589_nm": 0.537, "abbe_number": 16, "onset_of_direct_absorption_at_1_per_μm_eV": 3.51, "onset_above_band_gap_eV": 0.1, "onset_of_direct_absorption_at_10_per_μm_eV": 3.56, "direct_absorption_at_589_nm_per_μm": 0, "efficiency_of_an_ideal_solar_cell_0.5_μm_thick_by_direct_absorption_percent": 1.2}, "structure": {"cell": {"a": 6.712, "b": 7.171, "c": 8.479, "alpha": 76.99, "beta": 67.36, "gamma": 82.27}, "sites": [["C", "2i", 0.0425, 0.2854, 0.4292], ["C", "2i", 0.2342, 0.2159, 0.4842], ["C", "2i", 0.336, 0.8953, 0.8974], ["C", "2i", 0.4353, 0.7566, 0.7963], ["H", "2i", -0.0083, 0.1704, 0.3907], ["H", "2i", 0.0921, 0.6711, 0.461], ["H", "2i", 0.0826, 0.4064, 0.3202], ["H", "2i", 0.1938, 0.0964, 0.5941], ["H", "2i", 0.2939, 0.3286, 0.5191], ["O", "2i", 0.0934, 0.7193, 0.1331], ["O", "2i", 0.1058, 0.0224, 0.1283], ["N", "2i", 0.1672, 0.8776, 0.0637], ["N", "2i", 0.4126, 0.145, 0.3426], ["N", "2i", 0.4195, 0.9599, 0.3291], ["N", "2i", 0.4272, 0.0643, 0.8163], ["I", "2i", 0.3871, 0.4718, 0.8218]], "relaxed_in": "r²SCAN+rVV10", "starting_structure": "a measured one from the Crystallography Open Database"}, "ground_state": {"method": "r²SCAN+rVV10", "program": "dft", "energy_above_hull_meV_per_atom": 515, "magnetic_order": "none"}, "notes_on_the_results": {"notes": ["Every transition is moved up by 0.84 eV, which makes the least direct gap 3.51 eV, as in HSE06. The band gap in HSE06 is 3.41 eV, and without phonons nothing is absorbed between the two.", "The transition across r²SCAN+rVV10's least direct gap, at a point near k = (0.2, 0.36, −0.15), is weak: its Kane energy 2|p|²/m is 0.16 eV, as a mean over polarisations. The first transition at that point whose mean Kane energy is 1 eV or more lies 1.80 eV higher. But absorption is strong just above that gap, so the transition across the least direct gap doesn't describe the edge.", "Some polarisation reaches 1 per μm at 3.51 eV, and at 3.71 eV all of them do, a spread of 0.20 eV. The first polarisation lies at 51° from b and the last at 40° from c, 79° apart.", "Up to 11 eV, the mean ε₂, smoothed by 0.1 eV, has 6 peaks, of which the lowest in energy and the most prominent are 2.3 at 3.8 eV, 3.4 at 5.5 eV, 2.9 at 7.4 eV and 3.2 at 10.8 eV.", "Spin–orbit coupling, which is left out, narrows the least direct gap by 0.13 eV, and may move the onsets by as much.", "The remaining notes are on the crystal's structure and ground state.", "Its volume ends 5% smaller than in the measured structure from which it began. The calculation leaves out thermal and zero-point expansion."]}, "run_times": {"this_property": ["HSE06 single point with band energies (32 atoms, 36 k-points, bands at 8 k-points): 37 s on 32 vCPUs (Intel Xeon).", "r²SCAN+rVV10 single point with independent-particle optics (32 atoms, 48 k-points, 24-point k-mesh for the optics, 155 bands, k·p interpolation between the k-points): 50 s on 16 vCPUs (Intel Xeon).", "r²SCAN+rVV10 single point with independent-particle optics (32 atoms, 48 k-points, 1 k-point for the optics, 47 empty bands): 28 s on 16 vCPUs (Intel Xeon).", "Together these used 41 vCPU-minutes."]}}